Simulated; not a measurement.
{"property": "core-level binding energies and their shifts (XPS)", "surface": "hydroxylated monoclinic ZrO₂(-111), with 4.5 bridging OH per nm²", "species": "What this step leaves on the surface.", "step": "First ligand exchange, on hydroxylated monoclinic ZrO₂(-111), with 4.5 bridging OH per nm²: GaMe₃ binds at O–H and loses Me as CH₄", "equation": "O–H* + GaMe₃ → O–GaMe₂* + CH₄", "notation": "A star marks what is bound to the surface. Me is methyl.", "molecules": ["GaMe₃, trimethylgallium (TMGa)", "CH₄, methane"], "structure_from": "r²SCAN+rVV10 in our DFT code relaxed it, after a search with a learned potential. In that functional the step's energy is -1.99 eV, where a negative one is downhill. That doesn't show that the step occurs, and the product may have lower forms.", "series": ["Core levels after a step on several surfaces: GaMe₃ binds at X–H and loses Me as CH₄, changing the surface", "Core levels after a step on hydroxylated monoclinic ZrO₂(-111), with 4.5 bridging OH per nm²: MMe₃ binds at O–H and loses Me as CH₄, changing the central atom M"], "slab": "The slab was cut from the bulk crystal, with 3 trilayers, of which the lowest is held. Water was split on it, at places that were sought with the learned potential PET-MAD and ranked in r²SCAN+rVV10. Its back has the same ending, which is held too. Here its cell has 78 O, 36 Zr, 17 H, Ga and 2 C in all, on 1.33 nm², which makes 0.75 of the added species per nm². Every OH bridges two Zr, whereas half of those on the like face of HfO₂ are terminal, so the two differ in their sites as well as their cation.", "definition": "A binding energy is the energy that takes one electron out of that atom's core shell, with the other electrons relaxed and the nuclei held, as in the main line of an X-ray photoelectron spectrum (XPS). It counts from the clean face's vacuum level, with the substrate's own lines held where they are on the clean face, as spectra are aligned in practice. A measured spectrum counts from the sample's Fermi level, and so lies several eV lower, so it's the distances between the lines here, the substrate's included, that compare with one. A shift is this line less the other, so that a positive one is a higher binding energy. Its initial-state part is the change in the depth of the shell's Kohn–Sham level without a hole, and its final-state part is the rest, which is negative where the hole is better screened. Satellites, multiplets and vibrations are left out.", "method": "Plane-wave PAW DFT in VASP 6.6.1, in r²SCAN, HSE06 and PBEsol, all on that one structure, with a cutoff of 450 eV, real-space projectors, Gaussian smearing of 0.05 eV, the Γ point, and the Coulomb kernel cut off across the vacuum. The PAW files are O, Zr_sv, H, Ga_d and C. Each energy is the difference of two self-consistent total energies, with and without the hole (ΔSCF). The hole is spherical and has no spin, and the rest of the core is frozen. The runs have no spin. The electron leaves the slab. Our own classical correction turns the thin slab, with a hole in every cell, into a thick solid with one hole. It treats the hole as a charge in a layered dielectric (after Komsa and Pasquarello, Phys. Rev. Lett. 110, 095505, 2013), whose permittivity is the slab's own answer to a field in r²SCAN. With a hole the bands' fillings are held, with few or no empty bands, so VASP's warnings of too few bands and of their order are expected. The energy is minimised until a step gains under 3 meV, or for at most 16 steps (twice, if those still gain over 30), in PBEsol from the ground state's orbitals, and then in each other functional from the last one's. That aims at the state which grows out of the ground state, though where the hole pulls an empty level down, electrons can drift into it. Charges are Bader's, from critic2, and count the hole's own. They're only a rough guide to a shift, since a hole makes its atom's basin swell, and the border between two atoms of one element moves easily. So a species' gain of Bader electrons overstates what the hole draws from the slab, most of all where its atom is bonded to the surface. A bond here is a distance within about 0.4 Å of the sum of two covalent radii.", "scale": "The calculation gives only differences, so each functional is made to match one measured line of each element, which no shift depends on: Ga 2p3/2 at 1116.4 eV from the Fermi level in gallium (as given by the X-Ray Data Booklet), with HSE06 made to match r²SCAN on GaMe3 gas instead; C 1s at 290.84 eV in CH4 gas (as given by Wang and Chong, 2025); O 1s at 539.9 eV in H2O gas (as given by Ozaki et al., 2016); Zr 3d5/2 at 178.8 eV from the Fermi level in zirconium (as given by the X-Ray Data Booklet), with HSE06 made to match r²SCAN on ZrCl4 gas instead. ", "known_errors": "Our lab check was on OH, water and small molecules on oxides, half of them on TiO₂. r²SCAN missed 14 measured shifts between two lines of one element in one sample by 0.30 eV on average, or 11% of their mean size (HSE06 by 0.31 eV and PBEsol by 0.29 eV), and by 1.1 at most, and had the right sign in 14 of the 14 of 0.2 eV or more. It missed 4 distances between lines of unlike elements by 0.34 eV on average, or 0.16% (HSE06 by 0.26 eV and PBEsol by 0.53 eV), and by 0.5 at most. That met our own marks. It had no case like this one, with such a species on this sort of substrate, so these values' errors may be larger. A transition metal's own line in a compound is less sure: r²SCAN missed 6 measured shifts of Ti, Cr, Fe and Co between gases by 0.45 eV on average, or 18% (HSE06 by 0.30 eV). The scale of Ga and Zr is set in a metallic crystal, and carries over to other materials less well. On such scales r²SCAN's binding energies of gases were off from measurements by -0.1 to +0.1 eV for Sn, -1.2 to -0.3 eV for Ti, -1.1 to -0.3 eV for Cr, +0.3 to +0.4 eV for Fe and +0.2 to +0.9 eV for Co (at most 0.3%), and no other element was tested. A distance between such a line and another element's has that error too, and shifts between like compounds should be surer. On the molecules by which we chose the PAW files, r²SCAN's shifts differed on average from those of all-electron PySCF, whose whole core relaxes, by 0.04 eV for Ga (2%; 4 molecules; 0.29 eV in the final-state part alone), 0.05 eV for C (1%; 10 molecules; 0.03 eV in the final-state part alone), 0.03 eV for O (2%; 8 molecules; 0.05 eV in the final-state part alone) and 0.05 eV for Zr (2%; 4 molecules; 0.05 eV in the final-state part alone). In tests on a few insulators and semiconductors, a line moved by 0.03 eV on average and 0.16 at most with the holes twice as far apart, at the same coverage (21 holes, in PBEsol); by 0.03 eV on average and 0.10 at most with a thicker slab (9 holes, in PBEsol); by 0.01 eV on average and 0.08 at most with a finer k-mesh (15 holes, in PBEsol); by 0.03 eV on average and 0.13 at most with a cutoff of 600 eV and exact projectors (9 holes, in r²SCAN). Between our thin slabs of one compound, the distance of the substrate's own lines from each other varies by up to about 0.4 eV (0.7 in SrTiO₃). No shift of a surface species from a free molecule was checked against measurements, and such a one also has the error of the face's vacuum level. The lines are for this coverage, and include the field of the species in the other cells. In three PBEsol tests outside metals, a quarter of the coverage moved a line by 0.14 to 0.37 eV, or 14 to 27% of the species' change to the vacuum level. A line also depends on its structure: bonds 0.02 Å shorter moved one molecule's Hf 4f by 0.22 eV.", "substrate": {"about": "Its own lines are of a hole on one atom near the clean slab's middle, which is only 5 Å under its outermost atoms, moved by their initial-state shifts to the mean of that element's atoms there.", "binding_energy_eV": {"Zr 3d5/2": {"r²SCAN": 186.1, "HSE06": 186.12, "PBEsol": 185.78}, "O 1s": {"r²SCAN": 534.66, "HSE06": 534.63, "PBEsol": 534.83}}, "standard_deviation_of_those_atoms'_levels_in_r²SCAN_eV": {"Zr": 0.05, "O": 0.22}, "electronic_permittivity_in_the_slab's_middle_in_r²SCAN": 4.9, "change_of_the_vacuum_level_from_the_clean_face's_in_r²SCAN_eV": 0.18}, "lines": [{"line": "Ga 2p3/2", "atom": "Ga1", "which_is": "Ga in C2H6Ga, bonded to 2 C, and to 2 O of the surface", "atoms_like_it_with_itself": 1, "bond_lengths_ang": {"C": [1.97, 1.98], "surface O": [1.86, 2.0]}, "height_over_the_clean_face's_outermost_heavy_atom_ang": 0.9, "binding_energy_eV": {"r²SCAN": 1121.3, "HSE06": 1121.32, "PBEsol": 1121.19}, "shifts": [{"from": "free GaMe3's Ga bonded to 3 C", "eV": {"r²SCAN": -1.86, "HSE06": -1.84, "PBEsol": -1.88}, "initial-state_part_in_r²SCAN_eV": -0.63, "final-state_part_in_r²SCAN_eV": -1.23}], "in_r²SCAN": {"bader_charge_without_and_with_the_hole_e": [1.49, 1.81], "species'_gain_of_bader_electrons_with_the_hole": 0.3, "correction_for_the_hole's_images_already_included_eV": 2.55}}, {"line": "C 1s", "atom": "C2", "which_is": "C in C2H6Ga, bonded to 3 H and Ga", "atoms_like_it_with_itself": 2, "bond_lengths_ang": {"H": [1.09, 1.09, 1.1], "Ga": [1.97]}, "height_over_the_clean_face's_outermost_heavy_atom_ang": 1.6, "binding_energy_eV": {"r²SCAN": 288.39, "HSE06": 288.41, "PBEsol": 288.46}, "shifts": [{"from": "free GaMe3's C bonded to 3 H and Ga", "eV": {"r²SCAN": -1.18, "HSE06": -1.18, "PBEsol": -1.22}, "initial-state_part_in_r²SCAN_eV": 0.07, "final-state_part_in_r²SCAN_eV": -1.25}], "in_r²SCAN": {"bader_charge_without_and_with_the_hole_e": [-0.49, -1.24], "species'_gain_of_bader_electrons_with_the_hole": 0.17, "range_of_the_like_atoms'_initial-state_shifts_from_this_one_eV": [0.0, 0.06], "correction_for_the_hole's_images_already_included_eV": 2.67}}, {"line": "O 1s", "atom": "O3", "which_is": "surface O bonded to 3 Zr, and to Ga of the species", "atoms_like_it_with_itself": 1, "bond_lengths_ang": {"Zr": [2.17, 2.19, 2.39], "species Ga": [2.0]}, "height_over_the_clean_face's_outermost_heavy_atom_ang": -1.0, "binding_energy_eV": {"r²SCAN": 534.63, "HSE06": 534.64, "PBEsol": 534.79}, "shifts": [{"from": "the substrate's own line", "eV": {"r²SCAN": -0.03, "HSE06": 0.0, "PBEsol": -0.04}, "initial-state_part_in_r²SCAN_eV": -0.08, "final-state_part_in_r²SCAN_eV": 0.05}], "in_r²SCAN": {"bader_charge_without_and_with_the_hole_e": [-1.36, -0.84], "correction_for_the_hole's_images_already_included_eV": 2.33}}, {"line": "Zr 3d5/2", "atom": "Zr4", "which_is": "surface Zr bonded to 6 O", "atoms_like_it_with_itself": 1, "bond_lengths_ang": {"O": [1.98, 2.14, 2.17, 2.17, 2.18, 2.21]}, "height_over_the_clean_face's_outermost_heavy_atom_ang": -1.3, "binding_energy_eV": {"r²SCAN": 186.48, "HSE06": 186.55, "PBEsol": 186.14}, "shifts": [{"from": "the substrate's own line", "eV": {"r²SCAN": 0.38, "HSE06": 0.42, "PBEsol": 0.35}, "initial-state_part_in_r²SCAN_eV": 0.31, "final-state_part_in_r²SCAN_eV": 0.07}], "in_r²SCAN": {"bader_charge_without_and_with_the_hole_e": [2.64, 2.68], "correction_for_the_hole's_images_already_included_eV": 2.25}}, {"line": "O 1s", "atom": "O5", "which_is": "surface O bonded to Zr, and to Ga of the species", "atoms_like_it_with_itself": 1, "bond_lengths_ang": {"Zr": [1.95], "species Ga": [1.86]}, "hydrogen_bonds": ["accepted from O, 2.13 Å from the H"], "height_over_the_clean_face's_outermost_heavy_atom_ang": 0.3, "binding_energy_eV": {"r²SCAN": 533.8, "HSE06": 533.74, "PBEsol": 533.99}, "shifts": [{"from": "the substrate's own line", "eV": {"r²SCAN": -0.86, "HSE06": -0.9, "PBEsol": -0.84}, "initial-state_part_in_r²SCAN_eV": -0.99, "final-state_part_in_r²SCAN_eV": 0.13}], "in_r²SCAN": {"bader_charge_without_and_with_the_hole_e": [-1.26, -0.76], "correction_for_the_hole's_images_already_included_eV": 2.42}}], "agreement_of_the_functionals": {"shifts_whose_sign_they_agree_on": 4, "shifts_whose_sign_they_disagree_on": 0, "other_shifts_within_0.1_eV_of_zero_in_one_or_more": 1, "their_mean_span": "0.05 eV, or 6% of the shifts' mean size"}, "clean_face's_top_atoms'_binding_energies_in_r²SCAN_eV": ["O bonded to H and 2 Zr, 0.0 Å deep: 535.68", "O bonded to H and 2 Zr, 0.3 Å deep: 536.22", "Zr bonded to 7 O, 1.2 Å deep: 186.55", "O bonded to 3 Zr, 1.2 Å deep: 534.07", "Zr bonded to 6 O, 1.7 Å deep: 185.88", "O bonded to 4 Zr, 2.6 Å deep: 534.58", "Zr bonded to 7 O, 2.0 Å deep: 186.24", "O bonded to 3 Zr, 1.8 Å deep: 534.34", "O bonded to 3 Zr, 2.8 Å deep: 534.17"], "structure": {"about": "In Å, with z along the outward normal. The atoms with lines are numbered, and the rest of the species and the slab's nearest atoms follow.", "cell_ang": [[11.97, 0.0, 0.0], [-4.981, 11.115, 0.0], [0.0, 0.0, 23.0]], "atoms": ["Ga1 0.00 0.00 0.00", "C2 0.67 -1.74 0.64", "O3 0.50 0.08 -1.94", "Zr4 1.35 2.04 -2.27", "O5 -1.77 0.03 -0.59", "H 1.59 -2.07 0.14", "H -0.07 -2.54 0.55", "H 0.94 -1.64 1.70", "C 0.56 1.73 0.78", "H 0.47 2.63 0.17", "H -0.11 1.92 1.63", "H 1.58 1.68 1.18", "Zr -1.80 0.44 -2.50", "O 2.36 1.30 -3.80", "H -2.81 -1.82 -0.80", "O 2.76 3.64 -2.12", "O 0.23 3.86 -1.85", "O -0.50 2.03 -3.43", "Zr 0.83 -1.99 -2.56", "O 3.01 1.02 -1.23", "O -0.45 -3.49 -1.87", "H 3.54 1.60 -0.67", "O -1.26 -1.48 -3.27", "O -3.78 -0.14 -2.51", "O 2.81 -1.37 -2.70", "O 2.04 -3.76 -2.18", "H 4.42 -1.37 -0.53", "O -3.33 -2.53 -1.22", "O -2.85 2.30 -2.42", "H -1.82 -5.06 -0.51", "Zr 4.11 0.20 -2.95", "Zr 1.49 5.41 -2.56", "O 4.86 -2.12 -0.94", "Zr -1.60 3.90 -2.89", "O 0.79 -2.36 -4.51", "O 0.34 0.17 -5.51"]}, "run_times": ["the ground state of a slab in VASP, in PBEsol and then r²SCAN and then HSE06, with its answer to a field (134 atoms): 3,885 s on 16 vCPUs (AMD EPYC).", "a core hole of a slab in VASP, in PBEsol and then r²SCAN and then HSE06, 5 runs (134 atoms): 1,780 to 2,737 s each on 16 vCPUs (AMD EPYC, Intel Xeon)."]}